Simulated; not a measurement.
{"formula": "C16H14N2S3", "space_group": "P-1", "property": "orbital make-up of the electronic states", "method": {"name": "r²SCAN+rVV10, with Löwdin's projections of the states", "program": "our DFT code", "known_error": "In our tests on 61 crystals, our DFT code and VASP agreed within 0.05 eV on a centre and 1 point on a share nine times in ten, but another choice of orbitals often changes a share by 10 to 60% of itself, and typically moves a centre by 0.1 eV, or by 0.3 for an early metal's d and 0.7 for a metal's p."}, "notes": ["Our DFT code projects the states on free atoms' orbitals, made orthogonal by Löwdin's method, and our own script averages over energy, so counts and shares are approximate.", "A shell's centre is the mean energy of the middle 80% of its filled states, over all its element's atoms, and its marks are the means around their 10% and 90% points. Its count includes its share of the bonds, so a formally empty shell has one too.", "Energies are from the valence-band top, and states are counted down to −12 eV. A shell may have gaps between its marks, so its centre is a mean and needn't be a level. Weight in a distant band can pull a mark far out, and the centre too.", "The shares of the highest filled and the lowest empty state are means over any states that are degenerate with them. Those within 0.3 eV can differ, since a flatter band nearby can outweigh that state.", "The rest of the states lies in shells that aren't named, such as most elements' outer s, or in no orbital, as between the atoms.", "The remaining notes are on the crystal's structure and ground state.", "In a crystal of molecules, the gap in r²SCAN+rVV10 was typically 35 to 45% narrower than by G₀W₀ in our tests."], "caution": "Some of these results are doubtful; see the notes after them.", "values": {"filled_shells": {"C 2p": {"electrons_per_atom": 2.8, "centre_eV": -5.04, "lower_mark_eV": -9.5, "upper_mark_eV": -1.1}, "H 1s": {"electrons_per_atom": 0.7, "centre_eV": -6.12, "lower_mark_eV": -10.4, "upper_mark_eV": -3.0}, "N 2p": {"electrons_per_atom": 3.6, "centre_eV": -3.48, "lower_mark_eV": -9.4, "upper_mark_eV": -0.7}, "S 3p": {"electrons_per_atom": 3.9, "centre_eV": -3.01, "lower_mark_eV": -7.0, "upper_mark_eV": -0.2}}, "shares_within_0.3_eV_of_the_valence_band_top_percent": {"S 3p": 57, "C 2p": 28, "N 2p": 10, "H 1s": 3, "the rest": 2}, "shares_within_0.3_eV_of_the_conduction_band_bottom_percent": {"C 2p": 65, "N 2p": 16, "S 3p": 8, "H 1s": 1, "the rest": 9}, "shares_of_the_highest_filled_state_percent": {"S 3p": 53, "C 2p": 34, "N 2p": 8, "H 1s": 3, "the rest": 1}, "shares_of_the_lowest_empty_state_percent": {"C 2p": 68, "N 2p": 12, "S 3p": 11, "H 1s": 1, "the rest": 8}}, "structure": {"cell": {"a": 7.108, "b": 8.585, "c": 12.647, "alpha": 84.41, "beta": 79.93, "gamma": 75.59}, "sites": [["C", "2i", 0.0436, 0.1043, 0.096], ["C", "2i", 0.0432, 0.3318, 0.9309], ["C", "2i", 0.127, 0.6967, 0.0066], ["C", "2i", 0.104, 0.5126, 0.3396], ["C", "2i", 0.2223, 0.1258, 0.0412], ["C", "2i", 0.224, 0.2436, 0.9567], ["C", "2i", 0.2477, 0.7443, 0.3672], ["C", "2i", 0.2554, 0.0295, 0.4898], ["C", "2i", 0.2598, 0.8876, 0.5544], ["C", "2i", 0.254, 0.5908, 0.3186], ["C", "2i", 0.2701, 0.8937, 0.6634], ["C", "2i", 0.271, 0.1654, 0.5356], ["C", "2i", 0.2843, 0.0358, 0.7007], ["C", "2i", 0.3809, 0.3729, 0.2102], ["C", "2i", 0.3981, 0.4374, 0.7929], ["C", "2i", 0.4163, 0.5079, 0.2451], ["H", "2i", -0.0359, 0.5482, 0.3907], ["H", "2i", 0.041, 0.0122, 0.1612], ["H", "2i", 0.0319, 0.4234, 0.8658], ["H", "2i", 0.1102, 0.8333, 0.3595], ["H", "2i", 0.2686, 0.6245, 0.0234], ["H", "2i", 0.245, 0.036, 0.4051], ["H", "2i", 0.2697, 0.7891, 0.7187], ["H", "2i", 0.2731, 0.2753, 0.4853], ["H", "2i", 0.2945, 0.0404, 0.7851], ["H", "2i", 0.2841, 0.5351, 0.8303], ["H", "2i", 0.3578, 0.0525, 0.065], ["H", "2i", 0.3462, 0.3913, 0.7284], ["H", "2i", 0.3724, 0.7942, 0.3304], ["H", "2i", 0.4792, 0.2893, 0.1549], ["N", "2i", 0.1311, 0.8076, 0.9249], ["N", "2i", 0.2873, 0.1714, 0.6387], ["S", "2i", 0.1562, 0.343, 0.2693], ["S", "2i", 0.2627, 0.7011, 0.5098], ["S", "2i", 0.4526, 0.2734, 0.8949]], "relaxed_in": "r²SCAN+rVV10", "starting_structure": "a measured one from the Crystallography Open Database"}, "ground_state": {"method": "r²SCAN+rVV10", "program": "our DFT code", "energy_above_hull_meV_per_atom": 214, "magnetic_order": "none"}, "notes_on_the_results": {"notes": ["What a shell has below the lowest energy that is counted, as in the 2s bands of N, O and F, is left out, so its count can be short. That limit may run through a band here, so the marks and centres of H 1s may depend on it.", "The remaining notes are on the crystal's structure and ground state.", "Its volume ends 6% smaller than in the measured structure from which it began. The calculation leaves out thermal and zero-point expansion."]}, "run_times": {"this_property": ["Our DFT code, r²SCAN+rVV10 single point with density of states (70 atoms, 36 k-points, 280-point k-mesh for the density of states): 2.3 min on 16 vCPUs (AMD EPYC)."]}}